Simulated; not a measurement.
{"formula": "Mg2Ag6Sn", "space_group": "C2/m", "property": "plasma frequency and Fermi velocity", "method": {"name": "r²SCAN", "program": "The DFT code and BoltzTraP2 26.3.1", "known_error": "In our tests on 28 metals, its plasma frequencies missed the measured ones by 13% in the median and were mostly too high, most of all in the magnets Fe and FeSn, at 1.7 and 2.6 times the measured."}, "notes": ["BoltzTraP2 interpolated the bands from 2896 irreducible k-points. The sums over the Fermi surface are at 300 K, without spin–orbit coupling. The plasma frequency is Drude's, unscreened. All electrons are taken to have one mean free path λ, which isn't calculated. Correlations that make electrons heavier are left out.", "The remaining notes are on the crystal's structure and ground state.", "r²SCAN puts grey tin, the reference for Sn, about 0.1 eV per atom too far below white tin, the metal (against the real difference in Mehl et al., arXiv:2010.07168). So a metal's formation energy can be about 0.1 eV too high for each Sn atom, as our fit to measured intermetallics also finds, with a wide scatter. That changes its energy above the hull only where elemental Sn is a competing phase."], "structure": {"cell": {"a": 9.121, "b": 4.266, "c": 8.843, "beta": 107.62}, "sites": [["Mg", "4i", 0.3279, 0, 0.7626], ["Ag", "4i", 0.0008, 0, 0.3386], ["Ag", "4i", 0.3335, 0, 0.1181], ["Ag", "4i", 0.3347, 0, 0.4456], ["Sn", "2a", 0, 0, 0]], "relaxed_in": "r²SCAN", "starting_structure": "a calculated one from the Alexandria database"}, "values": {"plasma_frequency_eV": 6.32, "rms_fermi_velocity_1e5_m_per_s": 10.7, "resistivity_times_mean_free_path_1e-16_ohm_m2": 13.5, "lowest_plasma_frequency_eV": 6.02, "highest_plasma_frequency_eV": 6.68, "resistivity_times_mean_free_path_along_best_axis_1e-16_ohm_m2": 12.7, "resistivity_times_mean_free_path_along_worst_axis_1e-16_ohm_m2": 14.5}, "ground_state": {"method": "r²SCAN", "program": "dft", "energy_above_hull_meV_per_atom": 18, "magnetic_order": "none"}, "notes_on_the_results": {"notes": ["The plasma frequency is 6.68 eV at 18° from c, 6.26 along b and 6.02 at 18° from the normal to the bc plane, with a root mean square of 6.32. On their own k-mesh, these sums have 0.25 states per eV and atom at the Fermi level.", "The resistivity times λ is 12.7 × 10⁻¹⁶ Ω m² at 15° from [10−1], 13.5 along b and 14.5 at 14° from [101], with a harmonic mean of 13.5."]}, "run_times": {"this_property": ["r²SCAN single point with band energies, 9 runs (9 atoms, 288 k-points): from 13 s (bands at 163 k-points) to 25 s (bands at 965 k-points) on 16 vCPUs (AMD EPYC), summing to 3.0 min.", "BoltzTraP2, band interpolation and Boltzmann transport, 4 runs (9 atoms, 5 bands): from 8 s (163 irreducible k-points) to 34 s (2,896 irreducible k-points) on 4 vCPUs (AMD EPYC), summing to 68 s.", "Together these used 52 vCPU-minutes."]}}